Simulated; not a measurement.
{"formula": "Cs3B6H12Se4Br", "space_group": "P6_3mc", "property": "Raman spectrum", "method": {"name": "harmonic modes at Γ, from force constants, Born charges and Raman tensors by perturbation theory in r²SCAN, with Placzek's formula for a powder's areas at 532 nm and 300 K, off resonance", "program": "The DFT code, with our own scripts for the modes, their symmetries and their areas", "known_error": "In our tests on 40 insulators, half of 110 measured Raman lines were met within 1.4%, and nine in ten within 7%; the line of largest area was the one that is measured strongest in 8 of 10 crystals (whose spectra we took from memory), and no efficiency was set against a measured one."}, "notes": ["Strongest means of largest area. Widths aren't calculated, and a narrow line may stand taller.", "Only a few kinds of bond are examined in naming a mode's motion, so it may also stretch others.", "Polar modes are given at their transverse frequencies, with only the Raman area that is scattered within about 15 cm⁻¹ of those. Their longitudinal and oblique waves scatter at other frequencies, and are left out of the lines, the total and the shares.", "Stability away from Γ wasn't calculated.", "The remaining notes are on the crystal's structure and ground state.", "The gap in r²SCAN is typically 20 to 30% too narrow, by our tests."], "caution": "Some of these results are doubtful; see the notes after them.", "values": {"lines_allowed_by_symmetry": 67, "strongest_line_cm-1": 2489, "strongest_line_percent_of_area": 17, "strongest_line_efficiency_1e-9_per_cm_per_sr": 150, "total_efficiency_1e-9_per_cm_per_sr": 910, "lines": [{"frequency_cm-1": 36, "symmetry": "E2", "area_percent_of_strongest": null, "kinetic_energy_and_motion": "Cs 49%, Se 39%"}, {"frequency_cm-1": 38, "symmetry": "E1", "area_percent_of_strongest": null, "kinetic_energy_and_motion": "Cs 72%, Se 15%"}, {"frequency_cm-1": 40, "symmetry": "E2", "area_percent_of_strongest": null, "kinetic_energy_and_motion": "Cs 65%, Se 22%"}, {"frequency_cm-1": 43, "symmetry": "E2", "area_percent_of_strongest": null, "kinetic_energy_and_motion": "Cs 90%"}, {"frequency_cm-1": 45, "symmetry": "E1", "area_percent_of_strongest": null, "kinetic_energy_and_motion": "Cs 80%, Se 17%"}, {"frequency_cm-1": 54, "symmetry": "E1", "area_percent_of_strongest": 3, "kinetic_energy_and_motion": "Cs 64%, Se 30%"}, {"frequency_cm-1": 55, "symmetry": "A1", "area_percent_of_strongest": "<1", "kinetic_energy_and_motion": "Br 45%, Se 35%"}, {"frequency_cm-1": 59, "symmetry": "E2", "area_percent_of_strongest": 4, "kinetic_energy_and_motion": "Cs 40%, Se 38%"}, {"frequency_cm-1": 61, "symmetry": "A1", "area_percent_of_strongest": 6, "kinetic_energy_and_motion": "Cs 97%"}, {"frequency_cm-1": 61, "symmetry": "E2", "area_percent_of_strongest": 1, "kinetic_energy_and_motion": "Se 55%, Cs 29%"}, {"frequency_cm-1": 67, "symmetry": "E1", "area_percent_of_strongest": "<1", "kinetic_energy_and_motion": "Se 65%, Cs 19%; turns B₆H₁₂Se₄ groups"}, {"frequency_cm-1": 70, "symmetry": "E2", "area_percent_of_strongest": "<1", "kinetic_energy_and_motion": "Br 72%, Cs 26%"}, {"frequency_cm-1": 73, "symmetry": "A1", "area_percent_of_strongest": "<1", "kinetic_energy_and_motion": "Br 45%, Cs 44%"}, {"frequency_cm-1": 78, "symmetry": "E1", "area_percent_of_strongest": "<1", "kinetic_energy_and_motion": "Br 78%, Cs 19%"}, {"frequency_cm-1": 141, "symmetry": "E1", "area_percent_of_strongest": 40, "kinetic_energy_and_motion": "Se 80%; bends B₆H₁₂Se₄ groups"}, {"frequency_cm-1": 145, "symmetry": "E2", "area_percent_of_strongest": 14, "kinetic_energy_and_motion": "Se 81%; bends B₆H₁₂Se₄ groups"}, {"frequency_cm-1": 164, "symmetry": "E2", "area_percent_of_strongest": 5, "kinetic_energy_and_motion": "B 38%, Se 37%, H 25%; bends B₆H₁₂Se₄ groups"}, {"frequency_cm-1": 166, "symmetry": "E1", "area_percent_of_strongest": 5, "kinetic_energy_and_motion": "Se 38%, B 38%, H 24%; bends B₆H₁₂Se₄ groups"}, {"frequency_cm-1": 168, "symmetry": "A1", "area_percent_of_strongest": 11, "kinetic_energy_and_motion": "Se 83%; bends B₆H₁₂Se₄ groups"}, {"frequency_cm-1": 169, "symmetry": "E1", "area_percent_of_strongest": 14, "kinetic_energy_and_motion": "Se 51%, B 31%, H 18%; bends B₆H₁₂Se₄ groups"}, {"frequency_cm-1": 176, "symmetry": "E2", "area_percent_of_strongest": 17, "kinetic_energy_and_motion": "Se 60%, B 25%; bends B₆H₁₂Se₄ groups"}, {"frequency_cm-1": 231, "symmetry": "A1", "area_percent_of_strongest": 34, "kinetic_energy_and_motion": "Se 99%; bends B₆H₁₂Se₄ groups"}, {"frequency_cm-1": 240, "symmetry": "A1", "area_percent_of_strongest": 5, "kinetic_energy_and_motion": "H 45%, B 37%, Se 17%; bends B₆H₁₂Se₄ groups"}, {"frequency_cm-1": 241, "symmetry": "E2", "area_percent_of_strongest": 9, "kinetic_energy_and_motion": "H 48%, B 44%; bends B₆H₁₂Se₄ groups"}, {"frequency_cm-1": 241, "symmetry": "E1", "area_percent_of_strongest": 15, "kinetic_energy_and_motion": "H 45%, B 39%, Se 16%; bends B₆H₁₂Se₄ groups"}, {"frequency_cm-1": 476, "symmetry": "E2", "area_percent_of_strongest": 1, "kinetic_energy_and_motion": "B 77%; stretches B–Se"}, {"frequency_cm-1": 478, "symmetry": "E1", "area_percent_of_strongest": 11, "kinetic_energy_and_motion": "B 77%; stretches B–Se"}, {"frequency_cm-1": 478, "symmetry": "A1", "area_percent_of_strongest": 3, "kinetic_energy_and_motion": "B 80%; stretches B–Se"}, {"frequency_cm-1": 482, "symmetry": "E1", "area_percent_of_strongest": "<1", "kinetic_energy_and_motion": "B 78%; stretches B–Se"}, {"frequency_cm-1": 483, "symmetry": "E2", "area_percent_of_strongest": 3, "kinetic_energy_and_motion": "B 78%; stretches B–Se"}, {"frequency_cm-1": 512, "symmetry": "A1", "area_percent_of_strongest": 89, "kinetic_energy_and_motion": "B 87%; stretches B–Se symmetrically"}, {"frequency_cm-1": 547, "symmetry": "E2", "area_percent_of_strongest": 3, "kinetic_energy_and_motion": "B 77%; stretches B–Se antisymmetrically"}, {"frequency_cm-1": 547, "symmetry": "E1", "area_percent_of_strongest": 7, "kinetic_energy_and_motion": "B 75%; stretches B–Se"}, {"frequency_cm-1": 552, "symmetry": "E1", "area_percent_of_strongest": "<1", "kinetic_energy_and_motion": "B 78%; stretches B–Se antisymmetrically"}, {"frequency_cm-1": 553, "symmetry": "E2", "area_percent_of_strongest": 9, "kinetic_energy_and_motion": "B 77%; stretches B–Se"}, {"frequency_cm-1": 555, "symmetry": "A1", "area_percent_of_strongest": 11, "kinetic_energy_and_motion": "B 76%; stretches B–Se"}, {"frequency_cm-1": 642, "symmetry": "E2", "area_percent_of_strongest": "<1", "kinetic_energy_and_motion": "H 72%, B 26%; bends B₆H₁₂Se₄ groups"}, {"frequency_cm-1": 645, "symmetry": "E1", "area_percent_of_strongest": "<1", "kinetic_energy_and_motion": "H 72%, B 26%; bends B₆H₁₂Se₄ groups"}, {"frequency_cm-1": 719, "symmetry": "A1", "area_percent_of_strongest": "<1", "kinetic_energy_and_motion": "H 60%, B 38%; bends B₆H₁₂Se₄ groups"}, {"frequency_cm-1": 726, "symmetry": "E1", "area_percent_of_strongest": "<1", "kinetic_energy_and_motion": "H 61%, B 37%; bends B₆H₁₂Se₄ groups"}, {"frequency_cm-1": 727, "symmetry": "E2", "area_percent_of_strongest": "<1", "kinetic_energy_and_motion": "H 61%, B 37%; bends B₆H₁₂Se₄ groups"}, {"frequency_cm-1": 916, "symmetry": "E1", "area_percent_of_strongest": "<1", "kinetic_energy_and_motion": "H 96%; bends B₆H₁₂Se₄ groups"}, {"frequency_cm-1": 917, "symmetry": "E2", "area_percent_of_strongest": "<1", "kinetic_energy_and_motion": "H 96%; bends B₆H₁₂Se₄ groups"}, {"frequency_cm-1": 967, "symmetry": "E1", "area_percent_of_strongest": 5, "kinetic_energy_and_motion": "H 99%; bends B₆H₁₂Se₄ groups"}, {"frequency_cm-1": 968, "symmetry": "E2", "area_percent_of_strongest": 2, "kinetic_energy_and_motion": "H 99%; bends B₆H₁₂Se₄ groups"}, {"frequency_cm-1": 996, "symmetry": "E2", "area_percent_of_strongest": "<1", "kinetic_energy_and_motion": "H 90%; bends B₆H₁₂Se₄ groups"}, {"frequency_cm-1": 1001, "symmetry": "E1", "area_percent_of_strongest": "<1", "kinetic_energy_and_motion": "H 90%; bends B₆H₁₂Se₄ groups"}, {"frequency_cm-1": 1049, "symmetry": "E1", "area_percent_of_strongest": 1, "kinetic_energy_and_motion": "H 84%, B 16%; bends B₆H₁₂Se₄ groups"}, {"frequency_cm-1": 1054, "symmetry": "E2", "area_percent_of_strongest": 2, "kinetic_energy_and_motion": "H 84%, B 16%; bends B₆H₁₂Se₄ groups"}, {"frequency_cm-1": 1058, "symmetry": "A1", "area_percent_of_strongest": 2, "kinetic_energy_and_motion": "H 84%, B 16%; bends B₆H₁₂Se₄ groups"}, {"frequency_cm-1": 1098, "symmetry": "E1", "area_percent_of_strongest": 7, "kinetic_energy_and_motion": "H 92%; bends B₆H₁₂Se₄ groups"}, {"frequency_cm-1": 1098, "symmetry": "E2", "area_percent_of_strongest": 4, "kinetic_energy_and_motion": "H 92%; bends B₆H₁₂Se₄ groups"}, {"frequency_cm-1": 1104, "symmetry": "A1", "area_percent_of_strongest": "<1", "kinetic_energy_and_motion": "H 92%; bends B₆H₁₂Se₄ groups"}, {"frequency_cm-1": 1132, "symmetry": "A1", "area_percent_of_strongest": 3, "kinetic_energy_and_motion": "H 92%; bends B₆H₁₂Se₄ groups"}, {"frequency_cm-1": 1133, "symmetry": "E2", "area_percent_of_strongest": "<1", "kinetic_energy_and_motion": "H 91%; bends B₆H₁₂Se₄ groups"}, {"frequency_cm-1": 1134, "symmetry": "E1", "area_percent_of_strongest": 4, "kinetic_energy_and_motion": "H 91%; bends B₆H₁₂Se₄ groups"}, {"frequency_cm-1": 2456, "symmetry": "E1", "area_percent_of_strongest": 6, "kinetic_energy_and_motion": "H 95%; stretches B–H symmetrically"}, {"frequency_cm-1": 2459, "symmetry": "E2", "area_percent_of_strongest": 4, "kinetic_energy_and_motion": "H 95%; stretches B–H symmetrically"}, {"frequency_cm-1": 2464, "symmetry": "A1", "area_percent_of_strongest": 26, "kinetic_energy_and_motion": "H 95%; stretches B–H symmetrically"}, {"frequency_cm-1": 2480, "symmetry": "E2", "area_percent_of_strongest": 2, "kinetic_energy_and_motion": "H 95%; stretches B–H symmetrically"}, {"frequency_cm-1": 2481, "symmetry": "E1", "area_percent_of_strongest": 16, "kinetic_energy_and_motion": "H 96%; stretches B–H symmetrically"}, {"frequency_cm-1": 2489, "symmetry": "A1", "area_percent_of_strongest": 100, "kinetic_energy_and_motion": "H 95%; stretches B–H symmetrically"}, {"frequency_cm-1": 2518, "symmetry": "E2", "area_percent_of_strongest": 9, "kinetic_energy_and_motion": "H 89%; stretches B–H antisymmetrically"}, {"frequency_cm-1": 2521, "symmetry": "A1", "area_percent_of_strongest": 22, "kinetic_energy_and_motion": "H 89%; stretches B–H antisymmetrically"}, {"frequency_cm-1": 2526, "symmetry": "E1", "area_percent_of_strongest": 2, "kinetic_energy_and_motion": "H 89%; stretches B–H antisymmetrically"}, {"frequency_cm-1": 2547, "symmetry": "E1", "area_percent_of_strongest": 20, "kinetic_energy_and_motion": "H 89%; stretches B–H antisymmetrically"}, {"frequency_cm-1": 2547, "symmetry": "E2", "area_percent_of_strongest": 35, "kinetic_energy_and_motion": "H 89%; stretches B–H antisymmetrically"}], "optical_modes_by_where_symmetry_allows_them": {"Raman": "26E2", "Raman and infrared": "16A1 + 25E1", "neither Raman nor infrared": "9A2 + 17B1 + 9B2"}, "mean_electronic_permittivity": 3.08}, "structure": {"cell": {"a": 10.721, "c": 8.887}, "sites": [["Cs", "6c", 0.1558, 0.8442, 0], ["B", "6c", 0.2308, 0.7692, 0.3657], ["B", "6c", 0.4363, 0.5637, 0.6689], ["H", "6c", 0.4338, 0.5662, 0.8046], ["H", "6c", 0.4963, 0.5037, 0.6174], ["H", "12d", 0.1076, 0.4044, 0.3236], ["Se", "2b", "1/3", "2/3", 0.2765], ["Se", "6c", 0.2258, 0.7742, 0.5969], ["Br", "2a", 0, 0, 0.254]], "relaxed_in": "r²SCAN", "starting_structure": "a calculated one from the Materials Project"}, "ground_state": {"method": "r²SCAN", "program": "dft", "energy_above_hull_meV_per_atom": 0, "magnetic_order": "none"}, "notes_on_the_results": {"notes": ["Its lines under 50 cm⁻¹ aren't counted among the strongest, in the shares or in the efficiencies. They lie close to the laser's own line, and their areas go nearly as the inverse square of an unsure frequency. As calculated, and in percent of the strongest line above 50 cm⁻¹, those areas are under 1 at 36, under 1 at 38, under 1 at 40, under 1 at 43 and 3 at 45 cm⁻¹.", "The line at 512 cm⁻¹ is 89% as strong as the strongest, so a small error could make them change places.", "In the vibration at 2489 cm⁻¹, with the largest move of an atom taken as 0.1 Å, the first-order changes of length include +0.03 to +0.11 Å for B–H (1.20 to 1.21 Å long).", "For the three strongest lines above 50 cm⁻¹, the sites with at least 15% of the kinetic energy are: H3 (87%) in the A1 line at 2489 cm⁻¹; B1 (48%) and B2 (40%) in the A1 line at 512 cm⁻¹; Se2 (62%) and Se1 (19%) in the E1 line at 141 cm⁻¹. An element's sites are numbered in the structure's order."]}, "run_times": {"this_property": ["r²SCAN DFPT Γ-point phonons, permittivity and Born charges with their ground state (52 atoms, 3×3×3 k-mesh, further k-points of its own for the field's response): 4.3 min on 16 vCPUs (Intel Xeon).", "r²SCAN DFPT Raman tensors and χ⁽²⁾ with their ground state (52 atoms, 2×2×2 k-mesh, 3×3×3 k-mesh for the density and further k-points of its own for the field's response): 2.8 min on 16 vCPUs (AMD EPYC).", "Together these used 1.9 vCPU-hours."]}}